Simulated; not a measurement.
{"formula": "Ca2NiIr3", "space_group": "R-3m", "property": "magnetic moments under pressure", "method": {"name": "r²SCAN, from cells of slightly less and more volume with the shape and atoms relaxed, at 0 K", "program": "dft", "known_error": "In our tests of r²SCAN on three strongly magnetic metals, the net moment's fall with pressure was within 12% of the measured one in two of them, but three times too small in YFe₂, and in 29 crystals whose d ln m/d ln V was 1 or more, another meta-GGA found no magnetic order in half, and typically differed by a factor of two in the rest."}, "notes": ["The values leave out spin–orbit coupling."], "caution": "The crystal's structure or ground state is in some doubt; see the notes after the results.", "values": {"log_moment_slope_with_log_volume": 3.69, "hydrostatic_bulk_modulus_GPa": 158}, "structure": {"cell": {"a": 5.291, "c": 12.656}, "sites": [["Ca", "6c", 0, 0, 0.3759], ["Ni", "3a", 0, 0, 0], ["Ir", "9d", 0.5, 0, 0.5]], "relaxed_in": "r²SCAN", "starting_structure": "a calculated one from the Alexandria database"}, "ground_state": {"method": "r²SCAN", "program": "dft", "energy_above_hull_meV_per_atom": 4, "magnetic_order": "ferromagnetic"}, "notes_on_the_results": {"notes": ["With 2% less and more volume (steps of 0.02 in ln V), and the shape and atoms relaxed, in the same magnetic order, the pressure changes by +3.31 and −3.02 GPa, which is a bulk modulus of 158 GPa. Each 1% of volume changes a by 0.28% and c by 0.44%.", "The integral of the spin density's size, which is 0.14 μB per atom, changes by −7.29% when squeezed and by +7.49% when stretched, so d ln m/d ln V is 3.69. The net moment changes by −0.029 and +0.027 μB per formula unit.", "The remaining notes are on the crystal's structure and ground state.", "DFT often gives a metal weak moments that the real one lacks, so this one's may not be real.", "Spin–orbit coupling takes the ground state's density of states at the Fermi level from 0.56 to 0.71 per eV per atom.", "Spin–orbit coupling takes the ground state's largest spin moment from 0.24 to 0.09 μB."]}, "run_times": {"this_property": ["r²SCAN relaxation in a fixed cell, 5 runs (6 atoms, 1,024 k-points, spin-polarised): from 15 s to 19 s (both of those: 3 steps) on 16 vCPUs (AMD EPYC), summing to 81 s."]}}